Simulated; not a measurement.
{"formula": "MnPt6Au", "space_group": "P4/mmm", "property": "altermagnetism and spin splitting", "method": {"name": "r²SCAN", "program": "dft", "known_error": "Its classing of a given order agreed with a second analysis for all 137 antiferromagnets in our tests, so it is as sure as the calculated order and structure."}, "notes": ["The values leave out spin–orbit coupling.", "The remaining notes are on the crystal's structure and ground state.", "r²SCAN can give a metal moments that are too large, or that the real one lacks, and can choose the wrong order."], "values": {"is_altermagnet": false, "largest_spin_moment_within_a_sphere_μB": 4.05}, "structure": {"cell": {"a": 3.934, "c": 7.948}, "sites": [["Mn", "1a", 0, 0, 0], ["Pt", "1c", 0.5, 0.5, 0], ["Pt", "1d", 0.5, 0.5, 0.5], ["Pt", "4i", 0, 0.5, 0.2414], ["Au", "1b", 0, 0, 0.5]], "relaxed_in": "r²SCAN", "starting_structure": "a calculated one from the Alexandria database"}, "ground_state": {"method": "r²SCAN", "program": "dft", "energy_above_hull_meV_per_atom": 30, "magnetic_order": "antiferromagnetic"}, "notes_on_the_results": {"notes": ["In the calculated order, spins are parallel out to 7.87 Å, and opposed in all of the Mn–Mn pairs at 7.95 Å and in none at 8.80 Å. The real crystal's pattern can be another.", "It isn't an altermagnet, since a translation takes one spin's atoms to the other's, which makes the two spins' bands the same at every k-point. None of the orders that were searched is one."]}}